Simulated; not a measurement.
{"formula": "In3GaP4", "space_group": "P-43m", "property": "point defect", "of": {"defect": "Ga on In's site"}, "method": {"name": "DD-RSH-CAM supercell at one k-point, with the atoms held where r²SCAN left them after a search in PBEsol, and corrected for its size", "program": "VASP 6.6.1, with our DFT code for the band gap and the permittivities, and pydefect 0.10.1 for the correction", "known_error": "This sort of defect wasn't checked systematically, but donors' levels deeper than 0.1 eV were 0.4 eV from measured ones on average, and anion vacancies' 0.2 eV."}, "notes": ["An electron that might trap itself beside it wasn't sought. Only the nearest neighbours are listed, so longer bonds may be left out.", "The remaining notes are on the crystal's structure and ground state.", "The gap in r²SCAN is typically 20 to 30% too narrow, by our tests."], "values": {"host_band_gap_eV": 1.62, "stable_charges": [0], "transition_levels": []}, "structure": {"cell": {"a": 5.792}, "sites": [["In", "3c", 0, 0.5, 0.5], ["Ga", "1a", 0, 0, 0], ["P", "4e", 0.2388, 0.2388, 0.2388]], "relaxed_in": "r²SCAN", "starting_structure": "a calculated one from the Alexandria database"}, "ground_state": {"method": "r²SCAN", "program": "our DFT code", "energy_above_hull_meV_per_atom": 19, "magnetic_order": "none"}, "notes_on_the_results": {"notes": ["Charges from +2 to −2 were calculated, in a supercell of 48 atoms whose images lie 10.0 Å apart. There, at one mean-value k-point, away from Γ, VASP relaxed 14 defect structures with PBEsol, and then, with r²SCAN, the best at each charge that the defect held. A relaxation stops, often at its first step in the second functional, once it is predicted to gain under 4 meV more in the first or 8 meV in the second, and that gain is counted. One that runs out of steps may have up to 50 meV left. The size correction (after Kumagai and Oba) uses a static permittivity of 12.5.", "VASP then ran DD-RSH-CAM on one of the defect's structures and on the perfect cell, with the atoms held. Those are the states that were stable in r²SCAN or might become so, and the hybrid hasn't tested any other charge. The valence-band top is the perfect cell's highest level, moved by r²SCAN's step from its k-point to the true top, and the gap of 1.6 eV is DD-RSH-CAM's by our DFT code. DD-RSH-CAM's share of exact exchange falls from 100% at short range to 10% at long range, which is the inverse of the crystal's electronic permittivity, and is half way between at 0.4 Å.", "The defect is neutral at every Fermi level, with no level found in the gap. No positive state was found to be stable in the gap. No negative state was found to be stable in the gap.", "Counting from the valence-band top, the study from r²SCAN's energies, in HSE06's gap of 1.6 eV, has no level in the gap.", "At a charge of 0, it has 4 P at 2.39 Å, where In had 4 P at 2.55 Å."]}, "run_times": {"this_property": ["Our DFT code, r²SCAN DFPT permittivity and Born charges with their ground state (8 atoms, 108 k-points, 500-point k-mesh for the density and further k-points of its own for the field's response): 40 s on 4 vCPUs (AMD EPYC).", "Our DFT code, RPA@r²SCAN dielectric matrix at one q-point with its ground state (8 atoms, 4 k-points, 811 empty bands, 150 eV screening cutoff): 13 s on 16 vCPUs (AMD EPYC).", "Our DFT code, DD-RSH-CAM single point (8 atoms, 5×5×5 k-mesh): 34 s on 16 vCPUs (AMD EPYC).", "Our DFT code, DD-RSH-CAM's screened stand-in single point with band energies (8 atoms, 5×5×5 k-mesh, bands at 2 k-points): 42 s on 16 vCPUs (AMD EPYC).", "Our DFT code, r²SCAN single point (8 atoms, 54 k-points): 4 s on 4 vCPUs (Intel Xeon 6975P-C).", "Our DFT code, HSE06 single point with band energies (8 atoms, 5×5×5 k-mesh, bands at 2 k-points): 37 s on 16 vCPUs (AMD EPYC).", "Our DFT code, r²SCAN single point with band energies (8 atoms, 5×5×5 k-mesh, bands at 4 k-points): 7 s on 4 vCPUs (AMD EPYC).", "Our DFT code, r²SCAN DFPT Γ-point phonons, permittivity and Born charges with their ground state (8 atoms, 108 k-points, 500-point k-mesh for the density and further k-points of its own for the field's response): 28 s on 16 vCPUs (AMD EPYC).", "pydefect, finite-size charge corrections, 13 runs: 2 s each on 4 vCPUs (AMD EPYC), summing to 26 s.", "Its runs, timed or not, include those on the perfect crystal, and the semilocal search for the defect's structures."]}}